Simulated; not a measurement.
{"formula": "Ti6GaSb", "space_group": "Amm2", "property": "magnetic ground state among collinear orders", "method": {"name": "r²SCAN", "program": "dft", "known_error": "On metals with no moment on V to Ni or in an f shell in our tests, it told rightly whether a magnet has a net moment or is an antiferromagnet in 4 of 7, gave moments to 7 of 18 that have no magnetic order, and made weak magnets' moments several times too large. Its competing phases and elements may have used any of our builds. Put on one zero, their energies agreed within 0.13 meV per atom in nine of ten, but about one magnetic run in fifty ended in another state."}, "notes": ["The moments are spins alone, and a site's is that within a sphere whose radius is about 0.4 of its atom's shortest bond.", "A label such as Ti1 counts that element's sites, in the structure's order.", "The values with spin–orbit coupling rest on a further run, with no atom moved and the spins started along c. All the others leave it out.", "r²SCAN can give a metal moments that are too large, or that the real one lacks, and can choose the wrong order."], "caution": "Some of these results are doubtful; see the notes after them.", "values": {"magnetic_order": "antiferromagnetic", "kind_of_order_is_decided_in_this_method": true, "net_moment_μB_per_formula_unit": 0.0, "site_moments_μB": {"Ti1": [0.73, -0.73], "Ti2": [0.54, -0.54], "Ti3": [0.16, -0.16], "Ti4": [0.14, -0.14]}, "with_spin_orbit": {"sizes_of_spin_moments_μB": {"Ti": {"from": 0.13, "to": 0.72}}}, "without_it_on_the_same_k_points": {"sizes_of_spin_moments_μB": {"Ti": {"from": 0.13, "to": 0.72}}}, "list_of_orders": [{"order": "the ground state's order (spins opposed in none of the Ti1–Ti3 pairs at 2.71 Å, none of the Ti2–Ti3 pairs at 2.88 Å, all of the Ti1–Ti3 pairs at 2.97 Å, none of the Ti1–Ti2 pairs at 3.41 Å and none of the Ti1–Ti1 pairs at 4.67 Å)", "energy_meV_per_magnetic_atom": -2.7}, {"order": "spins opposed in all of the Ti1–Ti3 pairs at 2.71 Å, none of the Ti2–Ti3 pairs at 2.88 Å, all of the Ti1–Ti3 pairs at 2.97 Å, all of the Ti1–Ti2 pairs at 3.41 Å and none of the Ti1–Ti1 pairs at 4.67 Å", "energy_meV_per_magnetic_atom": 0}, {"order": "spins opposed in none of the Ti1–Ti3 pairs at 2.71 Å, all of the Ti2–Ti3 pairs at 2.88 Å, all of the Ti1–Ti3 pairs at 2.97 Å, all of the Ti1–Ti2 pairs at 3.41 Å and none of the Ti1–Ti1 pairs at 4.67 Å", "energy_meV_per_magnetic_atom": 2.2}]}, "structure": {"cell": {"a": 4.672, "b": 6.155, "c": 9.501}, "sites": [["Ti", "2a", 0, 0, 0], ["Ti", "2b", 0.5, 0, 0.261], ["Ti", "4d", 0, 0.2333, 0.7239], ["Ti", "4e", 0.5, 0.2231, 0.5359], ["Ga", "2a", 0, 0, 0.4593], ["Sb", "2b", 0.5, 0, 0.8017]], "relaxed_in": "r²SCAN", "starting_structure": "a calculated one from the Alexandria database"}, "ground_state": {"method": "r²SCAN", "program": "dft", "energy_above_hull_meV_per_atom": 14}, "notes_on_the_results": {"notes": ["By their coarse meshes of k-points, the list's energies can be several meV off.", "Spins are parallel out to 3.41 Å, and opposed in all of the Ti1–Ti2 pairs at 4.48 Å and in none of the Ti1–Ti1 pairs at 4.67 Å. That leaves out the Ti atoms with smaller moments. The spins form alternating (010) layers, 3.1 Å apart.", "This is the lowest state found from 37 collinear starts. The list's distances and energies, per magnetic atom, are from rougher runs with fewer k-points, on the structure relaxed from parallel spins. With the two compared states relaxed and with the full k-points, this state lies 4.1 meV per magnetic atom below the state that parallel spins led to. Some spins of a parallel start turned over by themselves, so there is no relaxed parallel state to compare with. The list leaves out further states, from +14.5 up. The atoms that count as magnetic here are 1/3 of the Ti."]}}